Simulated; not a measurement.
{"material": "amorphous Dy₀.₈Al₀.₂O₁.₅ on GaN", "family": "amorphous insulators on GaN and silicon carbide", "design": {"channel": "GaN", "host": "Dy", "guest": "Al", "share": 0.2, "nitrogen": 0}, "what": "one periodic stack of amorphous Dy₀.₈Al₀.₂O₁.₅ and GaN(0001), with two interfaces", "formula": "Al9Dy35Ga120H18N120O75", "method": "Quenched from the melt with the learned potential PET-MAD, and partly relaxed in r²SCAN (our DFT code) with the channel's inner planes held. The barriers use this stack's line-up, HSE06 edges for the channel, and dielectric-dependent PBE0 edges for the vibrating glass. The channel is two mirrored halves, whose backs are capped with hydrogen and face each other across a gap.", "check_against_measurements": {"summary": "Barriers for holes were compared with 18 photoemission values from three groups, mostly of simple oxides on GaN. A change of insulator within one group's values was 0.63 eV off, against 1.03 eV for predicting no change, but among the metal oxides alone it was hardly better than predicting no change. Barriers for electrons failed the same check (1.6 eV off, no better than no change), and oxynitrides, the interface's own dipole and the other properties are unchecked.", "properties": {"barrier for holes": {"bar": "missed, with an error in a change of 0.63 eV, where 0.5 was allowed and predicting no change gives 1.03", "least_change_taken_as_resolved": "0.65 eV"}}, "failed": {"barrier for electrons": "an error in a change of 1.63 eV, against a bar of 0.50 and 1.60 for predicting no change"}}, "known_limit": "Against 12 measured cases on GaN and SiC, ten of this method's conduction edges were within about 0.8 eV, as often high as low. MgO's was about 3 eV too low, and that of an oxide of Al and Ti 1.5 eV too high. So a change in the barrier for electrons between insulators was no better than predicting none. Where our DFT code holds a lanthanide's 4f shell in the core, it uses pslibrary's PAW files with an added f projector. That projector was set by agreement with VASP, so a repeat in VASP isn't wholly independent.", "caveats": ["The learned potential treated Dy as Y. DFT has Dy with its 4f shell in the core, so the edges leave out any 4f levels.", "By our own rule, a cell is partly crystallised if its cations' strongest Bragg peak is over half a perfect crystal's. Glassy ones have 0.15 to 0.4 of it, and some lie between.", "The hybrid's gaps of these glasses can miss those of real films by about 2 eV either way. Silica's is 9.9 eV against a measured 8.9 (Afanas'ev and Stesmans, 2000), and MgO's barriers on GaN are 2.3 eV for holes and 0.1 for electrons, against a measured 1.2 and 2.8 (Supardan and colleagues, 2019)."], "quench_ps": 13.8, "partly_crystallised": false, "strongest_bragg_peak_of_the_cations": 0.374, "barriers_ev": {"electrons": 1.243, "holes": 1.338}, "r2scan_gap_at_one_k_point_ev": 2.357, "largest_force_left_ev_angstrom": 0.114, "structure_from_learned_potential": {"lattice_angstrom": [[9.567, 5.524, 0.0], [-9.567, 5.524, 0.0], [0.0, 0.0, 46.467]], "sites_fractional": [["Ga", 0.0029, 0.5025, 0.6021], ["Ga", 0.1702, 0.8336, 0.6028], ["Ga", 0.0031, 0.9992, 0.6018], ["Ga", 0.1612, 0.3291, 0.6052], ["Ga", 0.3345, 0.661, 0.6033], ["Ga", 0.3408, 0.1702, 0.6048], ["Ga", 0.4959, 0.4982, 0.6034], ["Ga", 0.6686, 0.8336, 0.6053], ["Ga", 0.4977, 0.9925, 0.6034], ["Ga", 0.6709, 0.3363, 0.6053], ["Ga", 0.8304, 0.664, 0.6045], ["Ga", 0.8326, 0.1638, 0.6031], ["N", 0.1711, 0.6678, 0.5894], ["N", 0.3351, 0.0004, 0.5898], ["N", 0.171, 0.168, 0.5905], ["N", 0.3278, 0.4936, 0.5897], ["N", 0.5016, 0.8289, 0.59], ["N", 0.5047, 0.3357, 0.5901], ["N", 0.6655, 0.6667, 0.5907], ["N", 0.8343, 0.9983, 0.5895], ["N", 0.6643, 0.1639, 0.5912], ["N", 0.8346, 0.5006, 0.5897], ["N", 0.0006, 0.8296, 0.5903], ["N", 0.9977, 0.3316, 0.5898], ["Ga", 0.1676, 0.6669, 0.5476], ["Ga", 0.3337, 0.0005, 0.5479], ["Ga", 0.1681, 0.1677, 0.5483], ["Ga", 0.3324, 0.4989, 0.5479], ["Ga", 0.5006, 0.8327, 0.548], ["Ga", 0.5008, 0.3336, 0.5483], ["Ga", 0.6666, 0.667, 0.5484], ["Ga", 0.8328, 0.9994, 0.5477], ["Ga", 0.6663, 0.1668, 0.5485], ["Ga", 0.8329, 0.4998, 0.548], ["Ga", 0.9998, 0.8322, 0.5479], ["Ga", 0.0001, 0.333, 0.5479], ["N", 0.0, 0.5, 0.5342], ["N", 0.1667, 0.8333, 0.5342], ["N", 0.0, 0.0, 0.5342], ["N", 0.1667, 0.3333, 0.5342], ["N", 0.3333, 0.6667, 0.5342], ["N", 0.3333, 0.1667, 0.5342], ["N", 0.5, 0.5, 0.5342], ["N", 0.6667, 0.8333, 0.5342], ["N", 0.5, 0.0, 0.5342], ["N", 0.6667, 0.3333, 0.5342], ["N", 0.8333, 0.6667, 0.5342], ["N", 0.8333, 0.1667, 0.5342], ["Ga", 0.0, 0.5, 0.492], ["Ga", 0.1667, 0.8333, 0.492], ["Ga", 0.0, 0.0, 0.492], ["Ga", 0.1667, 0.3333, 0.492], ["Ga", 0.3333, 0.6667, 0.492], ["Ga", 0.3333, 0.1667, 0.492], ["Ga", 0.5, 0.5, 0.492], ["Ga", 0.6667, 0.8333, 0.492], ["Ga", 0.5, 0.0, 0.492], ["Ga", 0.6667, 0.3333, 0.492], ["Ga", 0.8333, 0.6667, 0.492], ["Ga", 0.8333, 0.1667, 0.492], ["N", 0.1667, 0.6667, 0.4783], ["N", 0.3333, 1.0, 0.4783], ["N", 0.1667, 0.1667, 0.4783], ["N", 0.3333, 0.5, 0.4783], ["N", 0.5, 0.8333, 0.4783], ["N", 0.5, 0.3333, 0.4783], ["N", 0.6667, 0.6667, 0.4783], ["N", 0.8333, 1.0, 0.4783], ["N", 0.6667, 0.1667, 0.4783], ["N", 0.8333, 0.5, 0.4783], ["N", 0.0, 0.8333, 0.4783], ["N", 1.0, 0.3333, 0.4783], ["Ga", 0.1667, 0.6667, 0.4361], ["Ga", 0.3333, 1.0, 0.4361], ["Ga", 0.1667, 0.1667, 0.4361], ["Ga", 0.3333, 0.5, 0.4361], ["Ga", 0.5, 0.8333, 0.4361], ["Ga", 0.5, 0.3333, 0.4361], ["Ga", 0.6667, 0.6667, 0.4361], ["Ga", 0.8333, 1.0, 0.4361], ["Ga", 0.6667, 0.1667, 0.4361], ["Ga", 0.8333, 0.5, 0.4361], ["Ga", 0.0, 0.8333, 0.4361], ["Ga", 1.0, 0.3333, 0.4361], ["N", 0.0, 0.5, 0.4224], ["N", 0.1667, 0.8333, 0.4224], ["N", 0.0, 0.0, 0.4224], ["N", 0.1667, 0.3333, 0.4224], ["N", 0.3333, 0.6667, 0.4224], ["N", 0.3333, 0.1667, 0.4224], ["N", 0.5, 0.5, 0.4224], ["N", 0.6667, 0.8333, 0.4224], ["N", 0.5, 0.0, 0.4224], ["N", 0.6667, 0.3333, 0.4224], ["N", 0.8333, 0.6667, 0.4224], ["N", 0.8333, 0.1667, 0.4224], ["Ga", 0.0, 0.5, 0.3802], ["Ga", 0.1667, 0.8333, 0.3802], ["Ga", 0.0, 0.0, 0.3802], ["Ga", 0.1667, 0.3333, 0.3802], ["Ga", 0.3333, 0.6667, 0.3802], ["Ga", 0.3333, 0.1667, 0.3802], ["Ga", 0.5, 0.5, 0.3802], ["Ga", 0.6667, 0.8333, 0.3802], ["Ga", 0.5, 0.0, 0.3802], ["Ga", 0.6667, 0.3333, 0.3802], ["Ga", 0.8333, 0.6667, 0.3802], ["Ga", 0.8333, 0.1667, 0.3802], ["N", 0.1667, 0.6667, 0.3665], ["N", 0.3333, 1.0, 0.3665], ["N", 0.1667, 0.1667, 0.3665], ["N", 0.3333, 0.5, 0.3665], ["N", 0.5, 0.8333, 0.3665], ["N", 0.5, 0.3333, 0.3665], ["N", 0.6667, 0.6667, 0.3665], ["N", 0.8333, 1.0, 0.3665], ["N", 0.6667, 0.1667, 0.3665], ["N", 0.8333, 0.5, 0.3665], ["N", 0.0, 0.8333, 0.3665], ["N", 1.0, 0.3333, 0.3665], ["H", 0.3333, 1.0, 0.3445], ["H", 0.1667, 0.1667, 0.3445], ["H", 0.3333, 0.5, 0.3445], ["H", 0.5, 0.8333, 0.3445], ["H", 0.6667, 0.6667, 0.3445], ["H", 0.6667, 0.1667, 0.3445], ["H", 0.8333, 0.5, 0.3445], ["H", 0.0, 0.8333, 0.3445], ["H", 1.0, 0.3333, 0.3445], ["Ga", 0.0006, 0.5051, 0.0013], ["Ga", 0.1681, 0.8367, 0.9997], ["Ga", 0.0034, 0.0061, 0.9963], ["Ga", 0.1665, 0.3365, 0.0035], ["Ga", 0.335, 0.6673, 0.0021], ["Ga", 0.3331, 0.1688, 0.0016], ["Ga", 0.5037, 0.5026, 0.999], ["Ga", 0.6714, 0.8364, 0.0018], ["Ga", 0.5008, 0.0045, 0.9997], ["Ga", 0.6671, 0.3362, 0.9995], ["Ga", 0.8396, 0.6718, 0.9994], ["Ga", 0.8368, 0.1794, 0.9987], ["N", 0.1686, 0.6706, 0.0146], ["N", 0.3345, 0.0026, 0.0139], ["N", 0.1651, 0.1681, 0.0144], ["N", 0.3384, 0.5014, 0.0144], ["N", 0.5023, 0.8362, 0.0137], ["N", 0.501, 0.3371, 0.0138], ["N", 0.6696, 0.6674, 0.0137], ["N", 0.8385, 0.0089, 0.0123], ["N", 0.6664, 0.1702, 0.0138], ["N", 0.834, 0.504, 0.0137], ["N", 0.0022, 0.8405, 0.0129], ["N", 0.001, 0.3391, 0.015], ["Ga", 0.1666, 0.6673, 0.0562], ["Ga", 0.3337, 1.0, 0.0559], ["Ga", 0.1657, 0.1656, 0.056], ["Ga", 0.3349, 0.5003, 0.0564], ["Ga", 0.5006, 0.8343, 0.056], ["Ga", 0.5006, 0.3342, 0.0557], ["Ga", 0.6671, 0.6661, 0.0558], ["Ga", 0.8355, 0.0023, 0.055], ["Ga", 0.6667, 0.1671, 0.0556], ["Ga", 0.8332, 0.5005, 0.0557], ["Ga", 0.0003, 0.8349, 0.0552], ["Ga", 0.9992, 0.3336, 0.0565], ["N", 0.0, 0.5, 0.0697], ["N", 0.1667, 0.8333, 0.0697], ["N", 0.0, 0.0, 0.0697], ["N", 0.1667, 0.3333, 0.0697], ["N", 0.3333, 0.6667, 0.0697], ["N", 0.3333, 0.1667, 0.0697], ["N", 0.5, 0.5, 0.0697], ["N", 0.6667, 0.8333, 0.0697], ["N", 0.5, 0.0, 0.0697], ["N", 0.6667, 0.3333, 0.0697], ["N", 0.8333, 0.6667, 0.0697], ["N", 0.8333, 0.1667, 0.0697], ["Ga", 0.0, 0.5, 0.1118], ["Ga", 0.1667, 0.8333, 0.1118], ["Ga", 0.0, 0.0, 0.1118], ["Ga", 0.1667, 0.3333, 0.1118], ["Ga", 0.3333, 0.6667, 0.1118], ["Ga", 0.3333, 0.1667, 0.1118], ["Ga", 0.5, 0.5, 0.1118], ["Ga", 0.6667, 0.8333, 0.1118], ["Ga", 0.5, 0.0, 0.1118], ["Ga", 0.6667, 0.3333, 0.1118], ["Ga", 0.8333, 0.6667, 0.1118], ["Ga", 0.8333, 0.1667, 0.1118], ["N", 0.1667, 0.6667, 0.1256], ["N", 0.3333, 1.0, 0.1256], ["N", 0.1667, 0.1667, 0.1256], ["N", 0.3333, 0.5, 0.1256], ["N", 0.5, 0.8333, 0.1256], ["N", 0.5, 0.3333, 0.1256], ["N", 0.6667, 0.6667, 0.1256], ["N", 0.8333, 1.0, 0.1256], ["N", 0.6667, 0.1667, 0.1256], ["N", 0.8333, 0.5, 0.1256], ["N", 0.0, 0.8333, 0.1256], ["N", 1.0, 0.3333, 0.1256], ["Ga", 0.1667, 0.6667, 0.1677], ["Ga", 0.3333, 1.0, 0.1677], ["Ga", 0.1667, 0.1667, 0.1677], ["Ga", 0.3333, 0.5, 0.1677], ["Ga", 0.5, 0.8333, 0.1677], ["Ga", 0.5, 0.3333, 0.1677], ["Ga", 0.6667, 0.6667, 0.1677], ["Ga", 0.8333, 1.0, 0.1677], ["Ga", 0.6667, 0.1667, 0.1677], ["Ga", 0.8333, 0.5, 0.1677], ["Ga", 0.0, 0.8333, 0.1677], ["Ga", 1.0, 0.3333, 0.1677], ["N", 0.0, 0.5, 0.1815], ["N", 0.1667, 0.8333, 0.1815], ["N", 0.0, 0.0, 0.1815], ["N", 0.1667, 0.3333, 0.1815], ["N", 0.3333, 0.6667, 0.1815], ["N", 0.3333, 0.1667, 0.1815], ["N", 0.5, 0.5, 0.1815], ["N", 0.6667, 0.8333, 0.1815], ["N", 0.5, 0.0, 0.1815], ["N", 0.6667, 0.3333, 0.1815], ["N", 0.8333, 0.6667, 0.1815], ["N", 0.8333, 0.1667, 0.1815], ["Ga", 0.0, 0.5, 0.2236], ["Ga", 0.1667, 0.8333, 0.2236], ["Ga", 0.0, 0.0, 0.2236], ["Ga", 0.1667, 0.3333, 0.2236], ["Ga", 0.3333, 0.6667, 0.2236], ["Ga", 0.3333, 0.1667, 0.2236], ["Ga", 0.5, 0.5, 0.2236], ["Ga", 0.6667, 0.8333, 0.2236], ["Ga", 0.5, 0.0, 0.2236], ["Ga", 0.6667, 0.3333, 0.2236], ["Ga", 0.8333, 0.6667, 0.2236], ["Ga", 0.8333, 0.1667, 0.2236], ["N", 0.1667, 0.6667, 0.2373], ["N", 0.3333, 1.0, 0.2373], ["N", 0.1667, 0.1667, 0.2373], ["N", 0.3333, 0.5, 0.2373], ["N", 0.5, 0.8333, 0.2373], ["N", 0.5, 0.3333, 0.2373], ["N", 0.6667, 0.6667, 0.2373], ["N", 0.8333, 1.0, 0.2373], ["N", 0.6667, 0.1667, 0.2373], ["N", 0.8333, 0.5, 0.2373], ["N", 0.0, 0.8333, 0.2373], ["N", 1.0, 0.3333, 0.2373], ["H", 0.3333, 1.0, 0.2593], ["H", 0.1667, 0.1667, 0.2593], ["H", 0.3333, 0.5, 0.2593], ["H", 0.5, 0.8333, 0.2593], ["H", 0.6667, 0.6667, 0.2593], ["H", 0.6667, 0.1667, 0.2593], ["H", 0.8333, 0.5, 0.2593], ["H", 0.0, 0.8333, 0.2593], ["H", 1.0, 0.3333, 0.2593], ["O", 0.1839, 0.8282, 0.6438], ["Dy", 0.5417, 0.1502, 0.6692], ["O", 0.6692, 0.6863, 0.9098], ["O", 0.246, 0.9373, 0.8074], ["O", 0.5781, 0.9942, 0.7909], ["O", 0.5394, 0.6112, 0.7891], ["O", 0.1028, 0.366, 0.781], ["O", 0.4431, 0.4426, 0.7015], ["O", 0.9386, 0.5085, 0.774], ["O", 0.1057, 0.3842, 0.7032], ["O", 0.6502, 0.5286, 0.8415], ["O", 0.0159, 0.1771, 0.8722], ["O", 0.2963, 0.636, 0.8126], ["Dy", 0.8297, 0.4056, 0.9279], ["Dy", 0.8639, 0.3079, 0.798], ["Dy", 0.2471, 0.9593, 0.8569], ["O", 0.2763, 0.1693, 0.7732], ["O", 0.6955, 0.8651, 0.6449], ["Dy", 0.1211, 0.5083, 0.7424], ["O", 0.3356, 0.7789, 0.6936], ["O", 0.0494, 0.9323, 0.8868], ["Dy", 0.0818, 0.575, 0.877], ["O", 0.6395, 0.3274, 0.9013], ["O", 0.7725, 0.1497, 0.8389], ["Dy", 0.9539, 0.3449, 0.6682], ["Dy", 0.8701, 0.6996, 0.8565], ["Dy", 0.5615, 0.5983, 0.7352], ["Dy", 0.4835, 0.6094, 0.8345], ["O", 0.4744, 0.4973, 0.6427], ["O", 0.5309, 0.5256, 0.9572], ["O", 0.6168, 0.3304, 0.703], ["Dy", 0.6863, 0.0077, 0.9407], ["Al", 0.1692, 0.4595, 0.8144], ["O", 0.8297, 0.8735, 0.8544], ["Al", 0.9938, 0.0143, 0.8621], ["O", 0.578, 0.8241, 0.7371], ["O", 0.6881, 0.7049, 0.6976], ["Dy", 0.7083, 0.5407, 0.7934], ["O", 0.9276, 0.6125, 0.9008], ["Dy", 0.3032, 0.4724, 0.6717], ["O", 0.1578, 0.3402, 0.9627], ["Dy", 0.6582, 0.8472, 0.8816], ["O", 0.0761, 0.8474, 0.7573], ["Al", 0.6932, 0.6847, 0.9467], ["O", 0.1974, 0.5476, 0.9144], ["O", 0.0637, 0.8472, 0.6974], ["Dy", 0.4334, 0.7485, 0.7756], ["Dy", 0.9934, 0.6711, 0.6674], ["O", 0.3219, 0.1878, 0.9626], ["Dy", 0.7866, 0.4331, 0.7342], ["O", 0.1236, 0.0656, 0.8361], ["Dy", 0.2519, 0.2934, 0.8686], ["Dy", 0.1773, 0.0506, 0.6712], ["O", 0.5565, 0.8361, 0.8411], ["Dy", 0.3331, 0.3847, 0.7788], ["O", 0.285, 0.3965, 0.8245], ["O", 0.6408, 0.0551, 0.6962], ["O", 0.8999, 0.7251, 0.8087], ["O", 0.0365, 0.0364, 0.9561], ["Al", 0.8577, 0.0077, 0.6559], ["O", 0.7527, 0.0582, 0.8963], ["O", 0.0078, 0.5005, 0.9613], ["O", 0.36, 0.1675, 0.6438], ["Dy", 0.5868, 0.8437, 0.6871], ["Dy", 0.0308, 0.8163, 0.9258], ["O", 0.4493, 0.0629, 0.748], ["Al", 0.3247, 0.8074, 0.6566], ["O", 0.1867, 0.1709, 0.7097], ["O", 0.3376, 0.6634, 0.6438], ["O", 0.1385, 0.3293, 0.645], ["O", 0.0811, 0.7253, 0.8465], ["O", 0.2387, 0.7231, 0.7582], ["Dy", 0.4413, 0.1133, 0.7923], ["O", 0.9105, 0.3557, 0.8891], ["O", 0.0166, 0.5177, 0.6418], ["Dy", 0.2498, 0.8805, 0.7262], ["O", 0.6594, 0.3483, 0.9605], ["Dy", 0.4151, 0.5755, 0.9196], ["O", 0.5022, 0.8055, 0.9152], ["O", 0.8799, 0.0147, 0.6939], ["O", 0.2213, 0.8302, 0.8989], ["O", 0.1695, 0.8308, 0.9606], ["Dy", 0.9017, 0.8317, 0.7274], ["Al", 0.1504, 0.489, 0.9497], ["Dy", 0.4901, 0.3127, 0.9321], ["O", 0.3368, 0.5408, 0.7488], ["O", 0.8351, 0.2497, 0.7485], ["Al", 0.8673, 0.1973, 0.8728], ["O", 0.3988, 0.5238, 0.8757], ["Al", 0.6025, 0.0059, 0.829], ["O", 0.772, 0.6223, 0.7468], ["Dy", 0.6411, 0.0505, 0.7424], ["O", 0.9987, 0.9984, 0.6415], ["O", 0.8436, 0.6869, 0.959], ["Dy", 0.5949, 0.2947, 0.8559], ["Dy", 0.3296, 0.8171, 0.935], ["O", 0.4763, 0.9564, 0.6434], ["O", 0.3115, 0.6337, 0.9628], ["O", 0.8201, 0.6503, 0.6443], ["Dy", 0.0067, 0.1705, 0.726], ["O", 0.0246, 0.4366, 0.833], ["O", 0.5271, 0.3921, 0.7603], ["Dy", 0.6295, 0.5013, 0.6699], ["O", 0.2839, 0.3054, 0.9174], ["O", 0.4991, 0.9926, 0.9599], ["Al", 0.1813, 0.203, 0.9472], ["O", 0.6818, 0.3432, 0.6451], ["Dy", 0.0915, 0.7142, 0.7967], ["Dy", 0.0797, 0.9943, 0.7896], ["O", 0.4887, 0.0658, 0.8407], ["O", 0.3526, 0.0593, 0.6957], ["O", 0.9373, 0.0056, 0.7572], ["O", 0.3806, 0.2025, 0.8684], ["O", 0.8264, 0.2014, 0.9598], ["O", 0.6672, 0.318, 0.8061], ["Dy", 0.403, 0.238, 0.7249], ["O", 0.6876, 0.8291, 0.9622], ["O", 0.8412, 0.1519, 0.6434], ["O", 0.9476, 0.5143, 0.7027]]}, "structure_after_r2scan": {"lattice_angstrom": [[9.567, 5.524, 0.0], [-9.567, 5.524, 0.0], [0.0, 0.0, 46.467]], "sites_fractional": [["Ga", 0.0017, 0.5001, 0.6021], ["Ga", 0.1693, 0.8315, 0.603], ["Ga", 0.0024, 0.9975, 0.6018], ["Ga", 0.1606, 0.3278, 0.6054], ["Ga", 0.3334, 0.6596, 0.6032], ["Ga", 0.3395, 0.1676, 0.6051], ["Ga", 0.4945, 0.496, 0.6038], ["Ga", 0.667, 0.8316, 0.6053], ["Ga", 0.4969, 0.9911, 0.6037], ["Ga", 0.6693, 0.3342, 0.6055], ["Ga", 0.8286, 0.6616, 0.6046], ["Ga", 0.8317, 0.1618, 0.6031], ["N", 0.1699, 0.6661, 0.5894], ["N", 0.3341, 0.9981, 0.5899], ["N", 0.1703, 0.1666, 0.5907], ["N", 0.3272, 0.4924, 0.5898], ["N", 0.5008, 0.8277, 0.59], ["N", 0.5033, 0.3339, 0.5903], ["N", 0.664, 0.6646, 0.5909], ["N", 0.8334, 0.9964, 0.5895], ["N", 0.6637, 0.1623, 0.5913], ["N", 0.8334, 0.4985, 0.5898], ["N", 0.9996, 0.8276, 0.5905], ["N", 0.997, 0.3298, 0.5898], ["Ga", 0.1674, 0.6669, 0.5476], ["Ga", 0.3336, 0.0003, 0.5481], ["Ga", 0.1682, 0.1678, 0.5485], ["Ga", 0.3323, 0.4987, 0.548], ["Ga", 0.5005, 0.8326, 0.5481], ["Ga", 0.5007, 0.3334, 0.5485], ["Ga", 0.6663, 0.6667, 0.5486], ["Ga", 0.8327, 0.9993, 0.5478], ["Ga", 0.6661, 0.1665, 0.5486], ["Ga", 0.8327, 0.4996, 0.5481], ["Ga", 0.9997, 0.8319, 0.5481], ["Ga", 0.0001, 0.3328, 0.548], ["N", 0.0, 0.5, 0.5342], ["N", 0.1667, 0.8333, 0.5342], ["N", 0.0, 0.0, 0.5342], ["N", 0.1667, 0.3333, 0.5342], ["N", 0.3333, 0.6667, 0.5342], ["N", 0.3333, 0.1667, 0.5342], ["N", 0.5, 0.5, 0.5342], ["N", 0.6667, 0.8333, 0.5342], ["N", 0.5, 0.0, 0.5342], ["N", 0.6667, 0.3333, 0.5342], ["N", 0.8333, 0.6667, 0.5342], ["N", 0.8333, 0.1667, 0.5342], ["Ga", 0.0, 0.5, 0.492], ["Ga", 0.1667, 0.8333, 0.492], ["Ga", 0.0, 0.0, 0.492], ["Ga", 0.1667, 0.3333, 0.492], ["Ga", 0.3333, 0.6667, 0.492], ["Ga", 0.3333, 0.1667, 0.492], ["Ga", 0.5, 0.5, 0.492], ["Ga", 0.6667, 0.8333, 0.492], ["Ga", 0.5, 0.0, 0.492], ["Ga", 0.6667, 0.3333, 0.492], ["Ga", 0.8333, 0.6667, 0.492], ["Ga", 0.8333, 0.1667, 0.492], ["N", 0.1667, 0.6667, 0.4783], ["N", 0.3333, 1.0, 0.4783], ["N", 0.1667, 0.1667, 0.4783], ["N", 0.3333, 0.5, 0.4783], ["N", 0.5, 0.8333, 0.4783], ["N", 0.5, 0.3333, 0.4783], ["N", 0.6667, 0.6667, 0.4783], ["N", 0.8333, 1.0, 0.4783], ["N", 0.6667, 0.1667, 0.4783], ["N", 0.8333, 0.5, 0.4783], ["N", 0.0, 0.8333, 0.4783], ["N", 1.0, 0.3333, 0.4783], ["Ga", 0.1667, 0.6667, 0.4361], ["Ga", 0.3333, 1.0, 0.4361], ["Ga", 0.1667, 0.1667, 0.4361], ["Ga", 0.3333, 0.5, 0.4361], ["Ga", 0.5, 0.8333, 0.4361], ["Ga", 0.5, 0.3333, 0.4361], ["Ga", 0.6667, 0.6667, 0.4361], ["Ga", 0.8333, 1.0, 0.4361], ["Ga", 0.6667, 0.1667, 0.4361], ["Ga", 0.8333, 0.5, 0.4361], ["Ga", 0.0, 0.8333, 0.4361], ["Ga", 1.0, 0.3333, 0.4361], ["N", 0.0, 0.5, 0.4224], ["N", 0.1667, 0.8333, 0.4224], ["N", 0.0, 0.0, 0.4224], ["N", 0.1667, 0.3333, 0.4224], ["N", 0.3333, 0.6667, 0.4224], ["N", 0.3333, 0.1667, 0.4224], ["N", 0.5, 0.5, 0.4224], ["N", 0.6667, 0.8333, 0.4224], ["N", 0.5, 0.0, 0.4224], ["N", 0.6667, 0.3333, 0.4224], ["N", 0.8333, 0.6667, 0.4224], ["N", 0.8333, 0.1667, 0.4224], ["Ga", 0.0, 0.5, 0.3802], ["Ga", 0.1667, 0.8333, 0.3802], ["Ga", 0.0, 0.0, 0.3802], ["Ga", 0.1667, 0.3333, 0.3802], ["Ga", 0.3333, 0.6667, 0.3802], ["Ga", 0.3333, 0.1667, 0.3802], ["Ga", 0.5, 0.5, 0.3802], ["Ga", 0.6667, 0.8333, 0.3802], ["Ga", 0.5, 0.0, 0.3802], ["Ga", 0.6667, 0.3333, 0.3802], ["Ga", 0.8333, 0.6667, 0.3802], ["Ga", 0.8333, 0.1667, 0.3802], ["N", 0.1667, 0.6667, 0.3665], ["N", 0.3333, 1.0, 0.3665], ["N", 0.1667, 0.1667, 0.3665], ["N", 0.3333, 0.5, 0.3665], ["N", 0.5, 0.8333, 0.3665], ["N", 0.5, 0.3333, 0.3665], ["N", 0.6667, 0.6667, 0.3665], ["N", 0.8333, 1.0, 0.3665], ["N", 0.6667, 0.1667, 0.3665], ["N", 0.8333, 0.5, 0.3665], ["N", 0.0, 0.8333, 0.3665], ["N", 1.0, 0.3333, 0.3665], ["H", 0.3333, 1.0, 0.3445], ["H", 0.1667, 0.1667, 0.3445], ["H", 0.3333, 0.5, 0.3445], ["H", 0.5, 0.8333, 0.3445], ["H", 0.6667, 0.6667, 0.3445], ["H", 0.6667, 0.1667, 0.3445], ["H", 0.8333, 0.5, 0.3445], ["H", 0.0, 0.8333, 0.3445], ["H", 1.0, 0.3333, 0.3445], ["Ga", 0.9977, 0.5034, 0.0009], ["Ga", 0.1653, 0.8359, 0.9985], ["Ga", 0.0028, 0.0057, 0.9958], ["Ga", 0.1649, 0.335, 0.0025], ["Ga", 0.3326, 0.6662, 0.0018], ["Ga", 0.332, 0.1679, 0.0012], ["Ga", 0.5016, 0.5026, 0.0011], ["Ga", 0.6707, 0.8372, 0.0013], ["Ga", 0.4981, 0.0029, 0.9992], ["Ga", 0.6685, 0.3366, 0.9998], ["Ga", 0.839, 0.6719, 0.9986], ["Ga", 0.8354, 0.1763, 0.9987], ["N", 0.1664, 0.6704, 0.014], ["N", 0.332, 0.001, 0.0135], ["N", 0.1644, 0.1678, 0.0139], ["N", 0.3348, 0.5004, 0.0146], ["N", 0.5008, 0.8351, 0.0134], ["N", 0.5004, 0.3354, 0.0139], ["N", 0.6703, 0.6692, 0.0138], ["N", 0.8383, 0.0072, 0.0124], ["N", 0.6649, 0.1686, 0.0137], ["N", 0.8337, 0.5052, 0.0137], ["N", 0.001, 0.8401, 0.0125], ["N", 0.0003, 0.3383, 0.0146], ["Ga", 0.1662, 0.6675, 0.0558], ["Ga", 0.3331, 0.9996, 0.0555], ["Ga", 0.1655, 0.1657, 0.0558], ["Ga", 0.3338, 0.4999, 0.0564], ["Ga", 0.5004, 0.8341, 0.0557], ["Ga", 0.5003, 0.3335, 0.0558], ["Ga", 0.6678, 0.667, 0.0558], ["Ga", 0.8355, 0.002, 0.0549], ["Ga", 0.6664, 0.1667, 0.0554], ["Ga", 0.8332, 0.501, 0.0557], ["Ga", 0.0002, 0.8348, 0.0549], ["Ga", 0.9993, 0.3336, 0.0562], ["N", 0.0, 0.5, 0.0697], ["N", 0.1667, 0.8333, 0.0697], ["N", 0.0, 0.0, 0.0697], ["N", 0.1667, 0.3333, 0.0697], ["N", 0.3333, 0.6667, 0.0697], ["N", 0.3333, 0.1667, 0.0697], ["N", 0.5, 0.5, 0.0697], ["N", 0.6667, 0.8333, 0.0697], ["N", 0.5, 0.0, 0.0697], ["N", 0.6667, 0.3333, 0.0697], ["N", 0.8333, 0.6667, 0.0697], ["N", 0.8333, 0.1667, 0.0697], ["Ga", 0.0, 0.5, 0.1118], ["Ga", 0.1667, 0.8333, 0.1118], ["Ga", 0.0, 0.0, 0.1118], ["Ga", 0.1667, 0.3333, 0.1118], ["Ga", 0.3333, 0.6667, 0.1118], ["Ga", 0.3333, 0.1667, 0.1118], ["Ga", 0.5, 0.5, 0.1118], ["Ga", 0.6667, 0.8333, 0.1118], ["Ga", 0.5, 0.0, 0.1118], ["Ga", 0.6667, 0.3333, 0.1118], ["Ga", 0.8333, 0.6667, 0.1118], ["Ga", 0.8333, 0.1667, 0.1118], ["N", 0.1667, 0.6667, 0.1256], ["N", 0.3333, 1.0, 0.1256], ["N", 0.1667, 0.1667, 0.1256], ["N", 0.3333, 0.5, 0.1256], ["N", 0.5, 0.8333, 0.1256], ["N", 0.5, 0.3333, 0.1256], ["N", 0.6667, 0.6667, 0.1256], ["N", 0.8333, 1.0, 0.1256], ["N", 0.6667, 0.1667, 0.1256], ["N", 0.8333, 0.5, 0.1256], ["N", 0.0, 0.8333, 0.1256], ["N", 1.0, 0.3333, 0.1256], ["Ga", 0.1667, 0.6667, 0.1677], ["Ga", 0.3333, 1.0, 0.1677], ["Ga", 0.1667, 0.1667, 0.1677], ["Ga", 0.3333, 0.5, 0.1677], ["Ga", 0.5, 0.8333, 0.1677], ["Ga", 0.5, 0.3333, 0.1677], ["Ga", 0.6667, 0.6667, 0.1677], ["Ga", 0.8333, 1.0, 0.1677], ["Ga", 0.6667, 0.1667, 0.1677], ["Ga", 0.8333, 0.5, 0.1677], ["Ga", 0.0, 0.8333, 0.1677], ["Ga", 1.0, 0.3333, 0.1677], ["N", 0.0, 0.5, 0.1815], ["N", 0.1667, 0.8333, 0.1815], ["N", 0.0, 0.0, 0.1815], ["N", 0.1667, 0.3333, 0.1815], ["N", 0.3333, 0.6667, 0.1815], ["N", 0.3333, 0.1667, 0.1815], ["N", 0.5, 0.5, 0.1815], ["N", 0.6667, 0.8333, 0.1815], ["N", 0.5, 0.0, 0.1815], ["N", 0.6667, 0.3333, 0.1815], ["N", 0.8333, 0.6667, 0.1815], ["N", 0.8333, 0.1667, 0.1815], ["Ga", 0.0, 0.5, 0.2236], ["Ga", 0.1667, 0.8333, 0.2236], ["Ga", 0.0, 0.0, 0.2236], ["Ga", 0.1667, 0.3333, 0.2236], ["Ga", 0.3333, 0.6667, 0.2236], ["Ga", 0.3333, 0.1667, 0.2236], ["Ga", 0.5, 0.5, 0.2236], ["Ga", 0.6667, 0.8333, 0.2236], ["Ga", 0.5, 0.0, 0.2236], ["Ga", 0.6667, 0.3333, 0.2236], ["Ga", 0.8333, 0.6667, 0.2236], ["Ga", 0.8333, 0.1667, 0.2236], ["N", 0.1667, 0.6667, 0.2373], ["N", 0.3333, 1.0, 0.2373], ["N", 0.1667, 0.1667, 0.2373], ["N", 0.3333, 0.5, 0.2373], ["N", 0.5, 0.8333, 0.2373], ["N", 0.5, 0.3333, 0.2373], ["N", 0.6667, 0.6667, 0.2373], ["N", 0.8333, 1.0, 0.2373], ["N", 0.6667, 0.1667, 0.2373], ["N", 0.8333, 0.5, 0.2373], ["N", 0.0, 0.8333, 0.2373], ["N", 1.0, 0.3333, 0.2373], ["H", 0.3333, 1.0, 0.2593], ["H", 0.1667, 0.1667, 0.2593], ["H", 0.3333, 0.5, 0.2593], ["H", 0.5, 0.8333, 0.2593], ["H", 0.6667, 0.6667, 0.2593], ["H", 0.6667, 0.1667, 0.2593], ["H", 0.8333, 0.5, 0.2593], ["H", 0.0, 0.8333, 0.2593], ["H", 1.0, 0.3333, 0.2593], ["O", 0.1818, 0.8235, 0.6441], ["Dy", 0.5392, 0.1465, 0.6703], ["O", 0.6308, 0.6488, 0.9125], ["O", 0.2414, 0.9362, 0.8075], ["O", 0.5685, 0.9822, 0.7923], ["O", 0.5334, 0.6037, 0.7893], ["O", 0.0995, 0.3652, 0.7826], ["O", 0.4355, 0.4346, 0.7018], ["O", 0.9389, 0.5039, 0.7732], ["O", 0.0997, 0.3763, 0.7038], ["O", 0.6585, 0.5462, 0.8413], ["O", 0.0188, 0.1812, 0.869], ["O", 0.2966, 0.6355, 0.8138], ["Dy", 0.827, 0.4233, 0.9254], ["Dy", 0.8636, 0.307, 0.7987], ["Dy", 0.2495, 0.9589, 0.8565], ["O", 0.2615, 0.1601, 0.7746], ["O", 0.692, 0.8605, 0.645], ["Dy", 0.1178, 0.4984, 0.7437], ["O", 0.3388, 0.7768, 0.6936], ["O", 0.153, 0.0497, 0.8941], ["Dy", 0.0765, 0.5737, 0.8766], ["O", 0.6207, 0.3213, 0.9009], ["O", 0.7728, 0.1507, 0.8383], ["Dy", 0.9516, 0.3399, 0.6684], ["Dy", 0.8856, 0.7155, 0.853], ["Dy", 0.5539, 0.5886, 0.7357], ["Dy", 0.4823, 0.6039, 0.8356], ["O", 0.4702, 0.4914, 0.6431], ["O", 0.524, 0.525, 0.9606], ["O", 0.608, 0.3244, 0.7037], ["Dy", 0.6767, 0.0085, 0.9397], ["Al", 0.1667, 0.4593, 0.8161], ["O", 0.8746, 0.8613, 0.8865], ["Al", 0.0091, 0.0188, 0.8729], ["O", 0.5736, 0.8184, 0.7376], ["O", 0.6827, 0.6969, 0.6981], ["Dy", 0.7021, 0.5363, 0.7933], ["O", 0.9244, 0.6194, 0.8979], ["Dy", 0.3002, 0.472, 0.6721], ["O", 0.1551, 0.3364, 0.9614], ["Dy", 0.6597, 0.8304, 0.8854], ["O", 0.0735, 0.8401, 0.7572], ["Al", 0.683, 0.6795, 0.9482], ["O", 0.1866, 0.5498, 0.9146], ["O", 0.0617, 0.8383, 0.6978], ["Dy", 0.4321, 0.7418, 0.7765], ["Dy", 0.9887, 0.6639, 0.6673], ["O", 0.3218, 0.1857, 0.962], ["Dy", 0.7814, 0.422, 0.7345], ["O", 0.0428, 0.9613, 0.8404], ["Dy", 0.2578, 0.2934, 0.8707], ["Dy", 0.1737, 0.0407, 0.6715], ["O", 0.59, 0.8366, 0.8417], ["Dy", 0.3246, 0.3762, 0.7808], ["O", 0.2765, 0.392, 0.8261], ["O", 0.6392, 0.0542, 0.6979], ["O", 0.9005, 0.7239, 0.8056], ["O", 0.0378, 0.0333, 0.9554], ["Al", 0.8547, 0.0021, 0.6557], ["O", 0.7539, 0.0505, 0.8951], ["O", 0.9962, 0.4929, 0.9609], ["O", 0.356, 0.1593, 0.644], ["Dy", 0.5895, 0.8434, 0.6884], ["Dy", 0.032, 0.8398, 0.9237], ["O", 0.4428, 0.0608, 0.7496], ["Al", 0.3249, 0.8046, 0.6569], ["O", 0.1764, 0.1577, 0.7097], ["O", 0.3336, 0.6595, 0.6434], ["O", 0.1371, 0.3287, 0.6451], ["O", 0.0852, 0.7244, 0.8452], ["O", 0.2381, 0.7165, 0.7583], ["Dy", 0.433, 0.1148, 0.7943], ["O", 0.8999, 0.3517, 0.8887], ["O", 0.0132, 0.5119, 0.6417], ["Dy", 0.248, 0.8749, 0.727], ["O", 0.6691, 0.3551, 0.9609], ["Dy", 0.4033, 0.5686, 0.9212], ["O", 0.4954, 0.8046, 0.9142], ["O", 0.8699, 0.0039, 0.6937], ["O", 0.2061, 0.8285, 0.8978], ["O", 0.1579, 0.829, 0.9591], ["Dy", 0.8974, 0.82, 0.7277], ["Al", 0.1395, 0.4832, 0.9495], ["Dy", 0.4976, 0.3302, 0.9355], ["O", 0.3309, 0.5306, 0.7495], ["O", 0.8286, 0.2419, 0.7498], ["Al", 0.865, 0.1942, 0.8724], ["O", 0.386, 0.5244, 0.8762], ["Al", 0.6052, 0.9988, 0.8302], ["O", 0.7647, 0.6102, 0.7465], ["Dy", 0.6324, 0.0441, 0.7444], ["O", 0.997, 0.9953, 0.6415], ["O", 0.8391, 0.6872, 0.958], ["Dy", 0.595, 0.2907, 0.8547], ["Dy", 0.3166, 0.8096, 0.9339], ["O", 0.4749, 0.9544, 0.6435], ["O", 0.3014, 0.6296, 0.9625], ["O", 0.8156, 0.6447, 0.6443], ["Dy", 0.9968, 0.1575, 0.7257], ["O", 0.0203, 0.4414, 0.8331], ["O", 0.5178, 0.3823, 0.7616], ["Dy", 0.6245, 0.4953, 0.6708], ["O", 0.2975, 0.3207, 0.9181], ["O", 0.4874, 0.9848, 0.9595], ["Al", 0.183, 0.1996, 0.9454], ["O", 0.6764, 0.3383, 0.6452], ["Dy", 0.0927, 0.7082, 0.7962], ["Dy", 0.0634, 0.9746, 0.7906], ["O", 0.4885, 0.0528, 0.8434], ["O", 0.3497, 0.0538, 0.6964], ["O", 0.9285, 0.9918, 0.7568], ["O", 0.3775, 0.2129, 0.8494], ["O", 0.8257, 0.1901, 0.96], ["O", 0.668, 0.3195, 0.8069], ["Dy", 0.3937, 0.2307, 0.7259], ["O", 0.6835, 0.831, 0.9611], ["O", 0.8398, 0.1475, 0.6433], ["O", 0.9343, 0.5021, 0.7015]]}, "definitions": "The barrier for holes is the channel's valence edge less the insulator's, and that for electrons is the insulator's conduction edge less the channel's. By our own rule, the glass's valence edge passes over one filled level for every 20 anions, which in oxides usually puts it 0.2 to 0.7 eV under the highest, and with nitrogen can put it further. Its conduction edge passes over up to as many empty levels that are spread over fewer than ten atoms.", "run_times": ["r²SCAN and HSE06 on the channel's crystal in our DFT code (4 atoms): 11 s on 16 vCPUs (Intel Xeon).", "melt, quench and vibrations of the glass with PET-MAD, 6 runs (100 atoms): 2,158 to 2,478 s each on 4 vCPUs (AMD EPYC).", "r²SCAN relaxation of the glass in our DFT code, 6 runs (100 atoms): 211 to 619 s each on 16 vCPUs (AMD EPYC).", "levels of the glass in our DFT code, once with HSE06 and twice with dielectric-dependent PBE0, 6 runs (100 atoms): 226 to 355 s each on 16 vCPUs (AMD EPYC, Intel Xeon).", "melt and quench of the insulator on the channel with PET-MAD, 10 runs (287 atoms): 733 to 1,609 s each on 16 vCPUs (AMD EPYC, Intel Xeon).", "r²SCAN relaxation of the stack in our DFT code, 10 runs (377 atoms): 298 to 731 s each on 16 vCPUs (AMD EPYC, Intel Xeon)."]}